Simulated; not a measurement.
{"formula": "CaYZn3", "space_group": "Cmcm", "property": "plasma frequency and Fermi velocity", "method": {"name": "r²SCAN", "program": "The DFT code and BoltzTraP2 26.3.1", "known_error": "In our tests on 28 metals, its plasma frequencies missed the measured ones by 13% in the median and were mostly too high, most of all in the magnets Fe and FeSn, at 1.7 and 2.6 times the measured."}, "notes": ["BoltzTraP2 interpolated the bands from 1152 irreducible k-points. The sums over the Fermi surface are at 300 K, without spin–orbit coupling. The plasma frequency is Drude's, unscreened. All electrons are taken to have one mean free path λ, which isn't calculated. Correlations that make electrons heavier are left out."], "values": {"plasma_frequency_eV": 4.01, "rms_fermi_velocity_1e5_m_per_s": 4.2, "resistivity_times_mean_free_path_1e-16_ohm_m2": 14.4, "lowest_plasma_frequency_eV": 1.97, "highest_plasma_frequency_eV": 5.14, "resistivity_times_mean_free_path_along_best_axis_1e-16_ohm_m2": 10.1, "resistivity_times_mean_free_path_along_worst_axis_1e-16_ohm_m2": 39.9}, "structure": {"cell": {"a": 3.694, "b": 27.412, "c": 4.395}, "sites": [["Ca", "4c", 0, 0.2049, 0.25], ["Y", "4c", 0, 0.9313, 0.25], ["Zn", "4c", 0, 0.3372, 0.25], ["Zn", "4c", 0, 0.5226, 0.25], ["Zn", "4c", 0, 0.6141, 0.25]], "relaxed_in": "r²SCAN", "starting_structure": "a calculated one from the Alexandria database"}, "ground_state": {"method": "r²SCAN", "program": "dft", "energy_above_hull_meV_per_atom": 30, "magnetic_order": "none"}, "notes_on_the_results": {"notes": ["The plasma frequency is 5.14 eV along a, 4.24 along c and 1.97 along b, with a root mean square of 4.01. On their own k-mesh, these sums have 0.78 states per eV and atom at the Fermi level.", "The resistivity times λ is 10.1 × 10⁻¹⁶ Ω m² along a, 12.0 along c and 39.9 along b, with a harmonic mean of 14.4."]}, "run_times": {"this_property": ["r²SCAN single point with band energies, 7 runs (10 atoms, 405 k-points): from 11 s (bands at 96 k-points) to 32 s (bands at 1,152 k-points) on 16 vCPUs (AMD EPYC), summing to 2.1 min.", "BoltzTraP2, band interpolation and Boltzmann transport, 4 runs (10 atoms, 10 bands): from 7 s (96 irreducible k-points) to 10 s (1,152 irreducible k-points) on 4 vCPUs (Intel Xeon), summing to 32 s.", "Together these used 35 vCPU-minutes."]}}